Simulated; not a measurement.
{"formula": "CsNa2TiCl6", "space_group": "P1", "property": "refractive index and optical absorption", "method": {"name": "r²SCAN+U+rVV10 by independent particles, moved to HSE06's gap, without excitons, local fields, phonons or spin–orbit coupling", "program": "dft", "known_error": "We have no test on magnets, and in our tests on 54 other crystals with direct gaps over 1.2 eV, it missed the refractive index measured below the gap by 3% on average."}, "notes": ["In a magnet one shift for all transitions is crude, and those within an ion's own shell, which colour many such crystals, are missing.", "The onsets share the error of HSE06's gap. In our tests on 44 magnetic insulators of 3d metals, HSE06 missed the measured gap, mostly an edge of absorption, by 0.7 eV on average, and was usually too wide.", "Coordinates of k are in the reciprocal axes of the conventional cell.", "The remaining notes are on the crystal's structure and ground state.", "In our tests on five chlorides and bromides, the gap in r²SCAN with a U was up to 1.5 eV too narrow.", "r²SCAN+U+rVV10 can choose the wrong magnetic order, or give one to a crystal that really has none.", "A U can give moments to a compound with one d electron that really has none, as it does the metal SrVO₃, and VO₂, whose ions really pair."], "caution": "Some of these results are doubtful; see the notes after them.", "values": {"refractive_index_at_long_wavelengths": 1.7, "electronic_permittivity": 2.88, "refractive_index_at_589_nm": 1.73, "refractive_index_at_589_nm_by_polarisation": {"at 28° from a": 1.72, "at 24° from b": 1.73, "at 54° from c": 1.74}, "birefringence_at_long_wavelengths": 0.017, "birefringence_at_589_nm": 0.021, "abbe_number": 29, "onset_of_direct_absorption_at_1_per_μm_eV": 2.96, "onset_above_band_gap_eV": 0.19, "onset_of_direct_absorption_at_10_per_μm_eV": 5.01, "direct_absorption_at_589_nm_per_μm": 0, "efficiency_of_an_ideal_solar_cell_0.5_μm_thick_by_direct_absorption_percent": 1.5}, "structure": {"cell": {"a": 6.959, "b": 6.965, "c": 7.55, "alpha": 90.01, "beta": 117.63, "gamma": 119.76}, "sites": [["Cs", "1a", 0, 0, 0], ["Na", "1a", 0.5243, 0.265, 0.7808], ["Na", "1a", 0.5743, 0.7877, 0.3681], ["Ti", "1a", 0.8986, 0.4501, 0.3485], ["Cl", "1a", 0.0508, 0.4843, 0.1075], ["Cl", "1a", 0.0612, 0.2403, 0.563], ["Cl", "1a", 0.3176, 0.8304, 0.5584], ["Cl", "1a", 0.5418, 0.0569, 0.1092], ["Cl", "1a", 0.6238, 0.5676, 0.1078], ["Cl", "1a", 0.7393, 0.5091, 0.5659]], "relaxed_in": "r²SCAN+U+rVV10 (U = 1.4 eV on Ti)", "starting_structure": "a calculated one from the Alexandria database"}, "ground_state": {"method": "r²SCAN+U+rVV10", "program": "dft", "energy_above_hull_meV_per_atom": 73, "magnetic_order": "ferromagnetic", "kind_of_order_is_decided_in_this_method": false}, "notes_on_the_results": {"notes": ["Every transition is moved up by 1.02 eV, which makes the least direct gap 2.79 eV, as in HSE06. That is also its band gap, to within 0.02 eV.", "The transition across r²SCAN+U+rVV10's least direct gap, at the zone-boundary point k = (0.5, 0, −0.5), is forbidden or nearly so: its Kane energy 2|p|²/m is under 0.01 eV. No transition at that point up to 3.0 eV higher has a mean Kane energy of 1 eV.", "Some polarisation reaches 1 per μm at 2.94 eV, but from 3.05 to 3.97 eV none does, and only at 4.55 eV do they all. The first polarisation lies at 49° from a and the last at 42° from c, 41° apart. In between, the strongest absorption falls back to 0.00 per μm, at 3.24 eV.", "Up to 10 eV, the mean ε₂, smoothed by 0.1 eV, has peaks of 1.3 at 5.3 eV, 2.1 at 7.2 eV, 2.2 at 7.9 eV and 2.8 at 9.6 eV.", "Sunlight (AM1.5G) offers 3.3 mA/cm² above the band gap of 2.78 eV, of which a film 500 nm thick on a mirror, with no reflection at its front, absorbs 0.7. With only the radiative loss of a perfect absorber with that gap, a film's efficiency would be 1.5%.", "A weaker band lies below the main absorption, and the onset at 1 per μm may be either's.", "The remaining notes are on the crystal's structure and ground state.", "The magnetic order is undecided, since the lowest states are too close to rank with confidence.", "The gap depends on the order: in r²SCAN+U+rVV10 and on the same k-points, another state, with opposed spins and no net moment, has a gap that is 0.08 eV wider."]}, "run_times": {"this_property": ["HSE06 single point with band energies (10 atoms, 3×3×3 k-mesh, bands at 8 k-points, spin-polarised): 37 s on 16 vCPUs (AMD EPYC).", "r²SCAN+U+rVV10 single point with independent-particle optics (10 atoms, 144 k-points, 72-point k-mesh for the optics, 95 bands, k·p interpolation between the k-points, spin-polarised): 47 s on 16 vCPUs (AMD EPYC).", "r²SCAN+U+rVV10 single point with independent-particle optics (10 atoms, 144 k-points, 1 k-point for the optics, 24 empty bands, spin-polarised): 1.7 min on 16 vCPUs (Intel Xeon).", "Together these used 49 vCPU-minutes."]}}